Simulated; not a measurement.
{"formula": "ScIr3Al2", "space_group": "P4/mmm", "property": "Bader charges", "method": {"name": "r²SCAN, with Bader's analysis of the density", "program": "our DFT code", "known_error": "In our tests on over 100 crystals, our DFT code's and VASP's mean charges of an element differed by 0.01 e in the median, and by about 0.3 e at most, in perchlorates, where our DFT code's match a calculation with all the electrons."}, "notes": ["Sites are numbered by element in the order of the structure's list, and are given only where an element's atoms differ by 0.05 e or more.", "A Bader charge is not an oxidation state: in a salt it's usually smaller, and in an alloy it also counts how the atoms share the space.", "Our own script averages the atoms' charges, and gives any maximum of the density on a bond between two like atoms of a non-metal or metalloid to those atoms.", "Electrons between the atoms, as in an electride, count as an atom's unless the density has a maximum there.", "The values leave out spin–orbit coupling."], "values": {"mean_charges_e": {"Sc": 1.6, "Ir": -2.03, "Al": 2.25}, "charges_of_unlike_sites_e": {"Ir1": -2.18, "Ir2": -1.96}, "mean_basin_volumes_Å3": {"Sc": 9.2, "Ir": 22.9, "Al": 4.4}}, "structure": {"cell": {"a": 3.036, "c": 9.4}, "sites": [["Sc", "1a", 0, 0, 0], ["Ir", "1d", 0.5, 0.5, 0.5], ["Ir", "2h", 0.5, 0.5, 0.1849], ["Al", "2g", 0, 0, 0.3389]], "relaxed_in": "r²SCAN", "starting_structure": "a calculated one from the Alexandria database"}, "ground_state": {"method": "r²SCAN", "program": "our DFT code", "energy_above_hull_meV_per_atom": 33, "magnetic_order": "none"}, "run_times": {"this_property": ["Our DFT code, r²SCAN single point with Bader charges (6 atoms, 1,014 k-points): 12 s on 4 vCPUs (AMD EPYC)."]}}